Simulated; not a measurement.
{"formula": "Sr5Ga5Bi", "space_group": "P-6m2", "property": "plasma frequency and Fermi velocity", "method": {"name": "r²SCAN", "program": "The DFT code and BoltzTraP2 26.3.1", "known_error": "In our tests on 28 metals, its plasma frequencies missed the measured ones by 13% in the median and were mostly too high, most of all in the magnets Fe and FeSn, at 1.7 and 2.6 times the measured."}, "notes": ["BoltzTraP2 interpolated the bands from 1000 irreducible k-points. The sums over the Fermi surface are at 300 K, without spin–orbit coupling. The plasma frequency is Drude's, unscreened. All electrons are taken to have one mean free path λ, which isn't calculated. Correlations that make electrons heavier are left out."], "caution": "Some of these results are doubtful; see the notes after them.", "values": {"plasma_frequency_eV": 1.16, "rms_fermi_velocity_1e5_m_per_s": 3.34, "resistivity_times_mean_free_path_1e-16_ohm_m2": 129, "lowest_plasma_frequency_eV": 0.99, "highest_plasma_frequency_eV": 1.23, "resistivity_times_mean_free_path_along_best_axis_1e-16_ohm_m2": 117, "resistivity_times_mean_free_path_along_worst_axis_1e-16_ohm_m2": 159}, "structure": {"cell": {"a": 5.79, "c": 10.565}, "sites": [["Sr", "1a", 0, 0, 0], ["Sr", "2h", "1/3", "2/3", 0.3309], ["Sr", "2i", "2/3", "1/3", 0.2163], ["Ga", "2g", 0, 0, 0.3101], ["Ga", "3k", 0.8234, 0.1766, 0.5], ["Bi", "1c", "1/3", "2/3", 0]], "relaxed_in": "r²SCAN", "starting_structure": "a calculated one, made by putting other elements into a structure from the Materials Project or the Crystallography Open Database and relaxing it with the learned potential PET-OMat"}, "ground_state": {"method": "r²SCAN", "program": "dft", "energy_above_hull_meV_per_atom": 69, "magnetic_order": "none"}, "notes_on_the_results": {"notes": ["The plasma frequency is 1.23 eV in the ab plane and 0.99 along c, with a root mean square of 1.16. On their own k-mesh, these sums have 0.13 states per eV and atom at the Fermi level.", "The resistivity times λ is 117 × 10⁻¹⁶ Ω m² in the ab plane and 159 along c, with a harmonic mean of 129.", "In this method it has few carriers, whose number rests on a slight overlap of the bands, so these figures are only rough."]}, "run_times": {"this_property": ["r²SCAN single point with band energies (11 atoms, 196 k-points, bands at 30 k-points): 32 s on 4 vCPUs (AMD EPYC).", "r²SCAN single point with band energies, 8 runs (11 atoms, 196 k-points): from 14 s (bands at 76 k-points) to 62 s (bands at 1,000 k-points) on 16 vCPUs (AMD EPYC), summing to 4.2 min.", "BoltzTraP2, band interpolation and Boltzmann transport, 5 runs (11 atoms, 5 bands): from 2 s (30 irreducible k-points) to 9 s (1,000 irreducible k-points) on 4 vCPUs (AMD EPYC), summing to 19 s.", "Together these used 70 vCPU-minutes."]}}